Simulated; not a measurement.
{"material": "amorphous SiO₂/largely crystalline HfO₂ with an oxide layer of 75% Mg and 25% Ga", "family": "dipole layers between amorphous silica and largely crystalline hafnia", "design": {"dopant": "Ga", "codopant": "Mg", "share": 75}, "added_cations_1e14_per_cm2": {"Ga": 1.81, "Mg": 5.44}, "method": "Learned potentials made this structure. NEP89 quenched the two films, and PET-MAD relaxed them, and then, with every mass set to 25 u, melted the middle of the stack at 5000 K, held it at 3200 K for 4.5 ps, cooled it to 1400 K in 9 ps and then to 100 K, and relaxed it. r²SCAN at 500 eV (PAW, Γ point, dipole correction) then relaxed it for up to 12 steps, towards 0.12 eV/Å. Atoms tagged 0 stayed where the potentials put them, and those tagged 2 moved as one body. The undoped stacks' and crystalline oxides' values were calculated beforehand in the DFT code, with the same PAW files. A threshold shift is the vacuum step of a blank, which is the same stack with a layer of HfO₂, less this stack's.", "check_against_measurements": "This method missed its check: for six elements, differences between mean shifts were 0.32 V off, where 0.25 was allowed and predicting no change gives 0.44. That supports a large change's direction, and not its size. The other quantities are unchecked. No measured shift was compared for Ga.", "limits": "There is no silicon channel, gate metal or fixed charge, and the layer was put at the interface by hand. The potentials have no explicit long-range electrostatics. PET-MAD's energies favour large dipoles more than r²SCAN's do, so it probably exaggerates differences between layers. The slab's free faces can set its gap. The melt's height is fixed by an assumed volume for each oxide, which the added thickness mostly repeats.", "note": "This is one small glass. Its step scatters from glass to glass by 0.6 to 1.2 V, depending on the layer, so only the mean of many is a prediction. A state's shares are as the DFT code divides it among the atoms, and another division would give other shares.", "zero_of_the_shifts": "The blank only adds HfO₂ to HfO₂, which should shift nothing, yet its vacuum step lies 0.26 ± 0.05 V from that of the stack with no layer, for an unknown cause. So the zero of these shifts is unsure by about that much, and those from the blank were mostly more negative than the measured ones. This layer's mean shift is negative from the blank and positive from the stack with no layer, so the calculation doesn't show which way it moves a threshold.", "threshold_shift_of_all_cells_V": {"mean": -0.257, "standard_error": 0.077, "cells": 128, "mean_from_the_stack_with_no_layer": 0.007}, "r2SCAN": {"vacuum_step_hafnia_less_silica_eV": -2.143, "slab_gap_eV": 3.804, "highest_filled_state_shares": {"O": 0.95, "Si": 0.03, "Hf": 0.01, "Mg": 0.01, "Ga": 0.0}, "lowest_empty_state_shares": {"O": 0.39, "Si": 0.0, "Hf": 0.61, "Mg": 0.0, "Ga": 0.0}, "threshold_shift_V": 0.761, "largest_force_left_eV_per_angstrom": 0.067, "dopants": {"Ga": {"effective_coordination_number": 3.92, "oxygen_bond_angstrom": 1.845, "share_of_its_oxygens_on_Si": 0.5, "share_of_its_oxygens_on_Hf": 0.5}, "Mg": {"effective_coordination_number": 4.18, "oxygen_bond_angstrom": 2.013, "share_of_its_oxygens_on_Si": 0.45, "share_of_its_oxygens_on_Hf": 0.55}}, "Si_O_Si_bridges": 43, "oxygens_on_one_Si": 10, "O_O_bonds": 0}, "structure_from_the_learned_potentials": {"cell_angstrom": [10.5, 10.5, 28.0], "elements": "O O O O O O O O Si O Si O O O Si O Si O O Si O Si O O Si Si Si O O O Si O O O Si O Si O O O Si O O O O O O O O Si Si Si Si O Si O O O O Si O O Si O Si O Si O O O Si Si Hf O O Hf Hf O O O O Hf O O O O O Hf O Hf O O O O Hf O O Hf O Hf O Hf O O O O O O Hf O O O O Hf Hf Hf O Hf O O Hf O O O Hf O Hf O O O Hf Hf O O Hf O Hf O O O Hf O Hf O Mg O O O Mg O Mg Ga Mg Mg O O Mg Ga O O O", "tags": "00101010110110110010100000011110010101010110100010100010111100111010101121212222121221211112112121121212221122221211212211212212212211211112121111111111111111111", "positions_angstrom": [[5.346, 7.885, 5.475], [6.791, 5.822, 5.876], [0.589, 9.501, 11.572], [0.037, 2.566, 6.691], [8.559, 9.58, 14.298], [3.437, 4.273, 8.11], [1.684, 6.019, 17.324], [1.665, 0.792, 5.723], [3.096, 7.184, 10.257], [6.839, 1.905, 10.03], [1.586, 2.216, 6.485], [6.979, 5.05, 9.625], [1.068, 8.285, 13.898], [2.336, 8.826, 7.221], [7.848, 0.714, 9.545], [0.143, 3.694, 11.998], [7.77, 0.373, 6.323], [4.191, 5.452, 5.851], [5.384, 3.777, 11.213], [1.474, 7.513, 7.698], [5.249, 1.392, 12.121], [8.383, 5.905, 6.145], [7.542, 0.557, 7.919], [5.347, 9.317, 7.671], [9.937, 8.491, 5.935], [5.214, 8.133, 8.786], [2.143, 9.734, 5.86], [1.198, 1.408, 11.222], [5.688, 8.996, 12.221], [3.911, 8.461, 9.665], [10.391, 0.492, 11.328], [5.153, 6.782, 7.87], [8.458, 3.424, 8.01], [6.468, 1.967, 17.134], [2.932, 2.97, 8.925], [2.516, 7.604, 11.709], [5.375, 6.476, 6.273], [8.017, 7.707, 11.825], [8.534, 5.994, 7.77], [10.389, 6.219, 12.552], [9.028, 3.075, 6.512], [7.446, 9.991, 10.508], [9.66, 5.032, 9.997], [8.937, 9.77, 6.024], [8.242, 4.917, 12.166], [9.098, 7.178, 5.398], [3.725, 9.862, 5.419], [1.899, 6.135, 6.918], [9.448, 0.806, 9.99], [8.52, 4.809, 8.88], [6.854, 8.666, 11.172], [2.922, 4.879, 6.679], [5.168, 9.394, 6.043], [10.449, 7.977, 7.389], [9.052, 0.557, 14.17], [0.84, 8.941, 5.156], [6.397, 7.863, 9.823], [1.925, 3.536, 10.044], [2.92, 9.762, 13.244], [1.533, 2.966, 11.53], [6.382, 10.398, 5.61], [2.355, 1.893, 7.871], [1.748, 8.796, 12.514], [4.168, 2.139, 9.644], [5.681, 5.267, 10.647], [8.192, 1.866, 5.815], [5.39, 2.248, 10.711], [2.261, 3.598, 5.887], [1.811, 7.096, 9.241], [8.988, 4.465, 5.66], [9.788, 5.02, 11.651], [7.49, 6.311, 12.591], [3.889, 2.376, 22.419], [10.067, 7.005, 15.619], [2.6, 4.13, 22.789], [5.026, 0.476, 16.706], [1.224, 4.128, 21.319], [0.102, 9.379, 21.023], [7.881, 5.872, 20.829], [7.876, 9.374, 20.828], [1.141, 9.358, 17.006], [3.886, 9.376, 22.42], [9.76, 4.342, 15.306], [5.355, 5.878, 21.021], [5.04, 7.627, 22.84], [9.672, 5.492, 17.869], [2.628, 9.377, 20.837], [5.333, 3.855, 16.718], [7.074, 6.649, 17.028], [0.642, 4.209, 16.907], [7.056, 4.137, 19.054], [7.846, 7.625, 22.781], [6.691, 0.629, 19.3], [3.9, 7.62, 18.844], [1.223, 7.63, 21.321], [6.544, 7.629, 19.216], [2.595, 0.627, 22.791], [2.642, 9.304, 18.634], [1.336, 7.774, 19.21], [3.892, 5.876, 22.417], [9.068, 7.909, 18.573], [6.475, 4.128, 21.314], [3.915, 0.423, 18.534], [10.286, 7.629, 22.844], [5.042, 4.127, 22.842], [2.598, 7.63, 22.792], [1.578, 4.088, 19.065], [4.143, 3.918, 18.696], [9.134, 9.376, 22.412], [2.631, 5.88, 20.836], [0.104, 2.379, 21.023], [5.35, 9.379, 21.024], [4.186, 5.947, 10.273], [9.136, 2.378, 22.413], [2.89, 2.29, 18.62], [0.159, 0.786, 17.277], [5.038, 0.628, 22.844], [3.069, 5.658, 18.725], [7.844, 0.63, 22.777], [10.284, 0.628, 22.841], [0.171, 7.383, 17.479], [9.367, 2.655, 17.369], [7.847, 4.13, 22.79], [6.38, 9.448, 17.21], [6.467, 0.629, 21.312], [7.878, 2.386, 20.829], [7.698, 9.403, 18.746], [0.107, 5.88, 21.028], [10.289, 4.126, 22.843], [1.396, 0.576, 19.098], [1.221, 0.628, 21.319], [9.136, 5.876, 22.415], [4.504, 5.789, 17.05], [2.654, 3.127, 12.615], [6.47, 7.628, 21.311], [3.811, 9.065, 16.603], [5.318, 7.633, 17.4], [7.77, 6.674, 14.098], [9.028, 0.364, 18.338], [2.63, 2.375, 20.837], [7.939, 6.01, 18.693], [5.352, 2.379, 21.023], [7.77, 2.227, 18.641], [10.179, 0.895, 15.342], [3.154, 3.597, 14.323], [5.094, 0.472, 14.687], [3.959, 2.24, 16.789], [5.011, 3.57, 14.795], [9.448, 7.942, 13.837], [7.242, 4.227, 16.167], [5.986, 2.14, 13.879], [8.526, 3.037, 15.66], [8.325, 5.852, 15.69], [0.531, 5.615, 14.294], [7.911, 1.786, 14.459], [9.558, 0.884, 12.656], [2.267, 9.128, 15.232], [4.688, 10.283, 12.973], [1.442, 2.328, 17.155], [6.0, 6.106, 12.014], [1.805, 4.498, 15.305]]}, "structure_after_r2SCAN": {"cell_angstrom": [10.5, 10.5, 28.0], "elements": "O O O O O O O O Si O Si O O O Si O Si O O Si O Si O O Si Si Si O O O Si O O O Si O Si O O O Si O O O O O O O O Si Si Si Si O Si O O O O Si O O Si O Si O Si O O O Si Si Hf O O Hf Hf O O O O Hf O O O O O Hf O Hf O O O O Hf O O Hf O Hf O Hf O O O O O O Hf O O O O Hf Hf Hf O Hf O O Hf O O O Hf O Hf O O O Hf Hf O O Hf O Hf O O O Hf O Hf O Mg O O O Mg O Mg Ga Mg Mg O O Mg Ga O O O", "tags": "00101010110110110010100000011110010101010110100010100010111100111010101121212222121221211112112121121212221122221211212211212212212211211112121111111111111111111", "positions_angstrom": [[5.346, 7.885, 5.475], [6.791, 5.822, 5.876], [0.679, 9.465, 11.213], [0.037, 2.566, 6.691], [8.524, 9.506, 14.088], [3.437, 4.273, 8.11], [1.63, 5.969, 17.081], [1.665, 0.792, 5.723], [3.109, 7.125, 10.225], [6.916, 1.942, 9.964], [1.586, 2.216, 6.485], [6.997, 5.047, 9.605], [0.958, 8.464, 13.653], [2.336, 8.826, 7.221], [7.889, 0.72, 9.499], [0.251, 3.7, 12.023], [7.77, 0.373, 6.323], [4.191, 5.452, 5.851], [5.405, 3.731, 11.16], [1.474, 7.513, 7.698], [5.276, 1.307, 11.911], [8.383, 5.905, 6.145], [7.542, 0.557, 7.919], [5.347, 9.317, 7.671], [9.937, 8.491, 5.935], [5.214, 8.133, 8.786], [2.143, 9.734, 5.86], [1.223, 1.406, 11.031], [5.761, 8.931, 12.167], [3.926, 8.43, 9.694], [10.455, 0.446, 11.088], [5.153, 6.782, 7.87], [8.458, 3.424, 8.01], [6.392, 1.925, 16.835], [2.932, 2.97, 8.925], [2.509, 7.504, 11.678], [5.375, 6.476, 6.273], [8.088, 7.654, 11.684], [8.534, 5.994, 7.77], [10.436, 6.224, 12.399], [9.028, 3.075, 6.512], [7.524, 10.032, 10.525], [9.721, 4.959, 9.936], [8.937, 9.77, 6.024], [8.304, 4.865, 12.089], [9.098, 7.178, 5.398], [3.725, 9.862, 5.419], [1.899, 6.135, 6.918], [9.506, 0.8, 9.791], [8.52, 4.809, 8.88], [6.932, 8.666, 11.106], [2.922, 4.879, 6.679], [5.168, 9.394, 6.043], [10.449, 7.977, 7.389], [9.033, 0.472, 13.91], [0.84, 8.941, 5.156], [6.458, 7.91, 9.749], [2.062, 3.577, 10.133], [2.921, 9.763, 12.982], [1.604, 2.889, 11.548], [6.382, 10.398, 5.61], [2.355, 1.893, 7.871], [1.734, 8.804, 12.283], [4.219, 2.124, 9.521], [5.686, 5.225, 10.603], [8.192, 1.866, 5.815], [5.434, 2.23, 10.572], [2.261, 3.598, 5.887], [1.819, 7.078, 9.228], [8.988, 4.465, 5.66], [9.851, 4.976, 11.571], [7.542, 6.274, 12.462], [3.819, 2.319, 22.066], [10.164, 6.887, 15.314], [2.53, 4.072, 22.436], [4.99, 0.446, 16.416], [1.154, 4.071, 20.966], [0.032, 9.321, 20.67], [7.811, 5.814, 20.475], [7.806, 9.316, 20.475], [1.089, 9.314, 16.697], [3.816, 9.319, 22.067], [9.783, 4.247, 15.016], [5.285, 5.82, 20.668], [4.97, 7.569, 22.487], [9.586, 5.448, 17.527], [2.558, 9.319, 20.483], [5.366, 3.843, 16.437], [6.997, 6.568, 16.682], [0.602, 4.139, 16.672], [6.954, 4.082, 18.721], [7.776, 7.568, 22.428], [6.616, 0.57, 18.95], [3.852, 7.583, 18.511], [1.153, 7.572, 20.968], [6.471, 7.58, 18.862], [2.525, 0.569, 22.438], [2.596, 9.256, 18.3], [1.278, 7.76, 18.883], [3.822, 5.819, 22.064], [8.989, 7.855, 18.198], [6.405, 4.07, 20.961], [3.852, 0.408, 18.21], [10.216, 7.572, 22.491], [4.972, 4.07, 22.488], [2.528, 7.572, 22.439], [1.524, 4.012, 18.744], [4.096, 3.845, 18.382], [9.064, 9.319, 22.059], [2.561, 5.823, 20.482], [0.034, 2.321, 20.67], [5.28, 9.321, 20.671], [4.204, 5.901, 10.236], [9.066, 2.32, 22.06], [2.841, 2.242, 18.29], [0.105, 0.723, 17.002], [4.968, 0.57, 22.49], [3.058, 5.612, 18.399], [7.774, 0.572, 22.424], [10.214, 0.57, 22.488], [0.135, 7.343, 17.168], [9.343, 2.587, 17.096], [7.777, 4.072, 22.437], [6.333, 9.395, 16.86], [6.397, 0.571, 20.958], [7.808, 2.328, 20.476], [7.642, 9.352, 18.394], [0.037, 5.822, 20.675], [10.219, 4.068, 22.49], [1.338, 0.517, 18.782], [1.151, 0.571, 20.966], [9.066, 5.818, 22.062], [4.462, 5.74, 16.768], [2.665, 2.831, 12.701], [6.4, 7.571, 20.958], [3.749, 9.053, 16.299], [5.264, 7.594, 17.051], [7.797, 6.665, 13.958], [8.961, 0.318, 18.042], [2.56, 2.317, 20.484], [7.854, 5.953, 18.341], [5.282, 2.321, 20.67], [7.711, 2.172, 18.311], [10.152, 0.852, 15.069], [3.129, 3.142, 14.482], [5.032, 0.496, 14.431], [3.87, 2.234, 16.388], [5.052, 3.571, 14.548], [9.482, 7.885, 13.624], [7.3, 4.138, 15.944], [5.976, 2.147, 13.598], [8.552, 2.949, 15.344], [8.404, 5.746, 15.458], [0.616, 5.442, 14.047], [7.896, 1.712, 14.161], [9.612, 0.765, 12.425], [2.223, 9.191, 14.939], [4.689, 10.241, 12.745], [1.398, 2.237, 16.837], [6.039, 6.071, 11.944], [1.836, 4.378, 15.157]]}, "run_times": ["melt and quench of 2 cells with the learned potential PET-MAD, 64 runs (161 atoms): 2,047 to 5,762 s each on 4 vCPUs (AMD EPYC, Intel Xeon).", "r²SCAN relaxation, 128 runs (161 atoms): 95 to 1,109 s each on 16 vCPUs (AMD EPYC, Intel Xeon).", "HSE06 single point, 4 runs (161 atoms): 437 to 727 s each on 16 vCPUs (AMD EPYC, Intel Xeon)."]}